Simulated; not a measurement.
{"formula": "Tb(OH)3", "space_group": "P6_3/m", "property": "orbital make-up of the electronic states", "method": {"name": "r²SCAN, with Löwdin's projections of the states", "program": "our DFT code", "known_error": "In our tests on 61 crystals, our DFT code and VASP agreed within 0.05 eV on a centre and 1 point on a share nine times in ten, but another choice of orbitals often changes a share by 10 to 60% of itself, and typically moves a centre by 0.1 eV, or by 0.3 for an early metal's d and 0.7 for a metal's p."}, "notes": ["Our DFT code projects the states on free atoms' orbitals, made orthogonal by Löwdin's method, and our own script averages over energy, so counts and shares are approximate.", "A shell's centre is the mean energy of the middle 80% of its filled states, over all its element's atoms, and its marks are the means around their 10% and 90% points. Its count includes its share of the bonds, so a formally empty shell has one too.", "What a shell has below the lowest energy that is counted, as in the 2s bands of N, O and F, is left out, so its count can be short.", "Energies are from the valence-band top, and states are counted down to −12 eV. A shell may have gaps between its marks, so its centre is a mean and needn't be a level. Weight in a distant band can pull a mark far out, and the centre too.", "The shares of the highest filled and the lowest empty state are means over any states that are degenerate with them. Those within 0.3 eV can differ, since a flatter band nearby can outweigh that state.", "The d shell of Tb is wide enough to take in part of the neighbours' states, so its weight in the filled states can be too high.", "The remaining notes are on the crystal's structure and ground state.", "Tb is calculated as trivalent, with its 4f electrons held in the core, so their moment and levels are left out. Its PAW file is pslibrary's, regenerated with an added f projector that was set by agreement with VASP.", "The gap in r²SCAN is usually too narrow, but the 4f levels that are left out, above all Pr's and Tb's, can really lie inside a wide gap, and make the real one narrower still."], "caution": "Some of these results are doubtful; see the notes after them.", "structure": {"cell": {"a": 6.28, "c": 3.556}, "sites": [["Tb", "2c", "1/3", "2/3", 0.25], ["O", "6h", 0.3951, 0.0834, 0.25], ["H", "6h", 0.2761, 0.1373, 0.25]], "relaxed_in": "r²SCAN", "starting_structure": "a measured one from the Crystallography Open Database"}, "values": {"filled_shells": {"Tb 5d": {"electrons_per_atom": 1.2, "centre_eV": -2.89, "lower_mark_eV": -5.9, "upper_mark_eV": -1.2}, "O 2p": {"electrons_per_atom": 5.0, "centre_eV": -2.54, "lower_mark_eV": -5.7, "upper_mark_eV": -0.8}, "H 1s": {"electrons_per_atom": 0.3, "centre_eV": -5.35, "lower_mark_eV": -6.0, "upper_mark_eV": -3.9}}, "shares_within_0.3_eV_of_the_valence_band_top_percent": {"O 2p": 98, "the rest": 2}, "shares_within_0.3_eV_of_the_conduction_band_bottom_percent": {"H 1s": 41, "O 2p": 14, "the rest": 45}, "shares_of_the_highest_filled_state_percent": {"O 2p": 98, "the rest": 2}, "shares_of_the_lowest_empty_state_percent": {"H 1s": 40, "O 2p": 11, "the rest": 49}}, "ground_state": {"method": "r²SCAN", "program": "our DFT code", "energy_above_hull_meV_per_atom": 0, "magnetic_order_without_4f_moments": "none"}, "notes_on_the_results": {"notes": ["The rest of the states lies in shells that aren't named, such as most elements' outer s, or in no orbital, as between the atoms. At the conduction-band bottom it is so large that the named shells are a poor description. Most metals' empty p shells aren't projected on, so their neighbours' counts and shares take in part of that weight.", "The remaining notes are on the crystal's structure and ground state.", "Only estimates put some other structures of this formula higher, so one may still be lower. They rest partly on stored DFT results in VASP's r²SCAN, shifted by a fit to the scale of our DFT code's r²SCAN, and partly on a structure that a learned potential relaxed, and DFT didn't."]}, "run_times": {"this_property": ["Our DFT code, r²SCAN single point with density of states (14 atoms, 175 k-points, 1,600-point k-mesh for the density of states): 9 s on 16 vCPUs (AMD EPYC)."]}}